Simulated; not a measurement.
{"formula": "C14H16N2O5S", "space_group": "P-1", "property": "electric field gradients and quadrupole couplings", "method": {"name": "r²SCAN+rVV10", "program": "dft", "known_error": "In our tests on 74 crystals, 83 quadrupole couplings of various elements lay typically 10% from the measured ones, and within 25% four times in five, though small ones can be far off."}, "notes": ["The gradients are for atoms at rest. Vzz is the tensor's principal value of largest size. A coupling is the size of eQVzz/h, for the isotope's tabulated quadrupole moment Q (Stone, IAEA, INDC(NDS)-0833, 2021). A site's number counts its element's sites in the structure's order.", "Our tests had no ²H, and no ¹⁴N in a molecule. Where water or a CH₃, NH₃ or NH₄ group turns, a measured coupling is an average, and can be far smaller.", "The remaining notes are on the crystal's structure and ground state.", "In a crystal of molecules, the gap in r²SCAN+rVV10 was typically 35 to 45% narrower than by G₀W₀ in our tests."], "caution": "Some of these results are doubtful; see the notes after them.", "values": {"sites": {"C1": {"Vzz_1e21_V_per_m2": 5.06, "asymmetry": 0.04}, "C2": {"Vzz_1e21_V_per_m2": 2.91, "asymmetry": 0.04}, "C3": {"Vzz_1e21_V_per_m2": 0.51, "asymmetry": 0.97}, "C4": {"Vzz_1e21_V_per_m2": 1.95, "asymmetry": 0.42}, "C5": {"Vzz_1e21_V_per_m2": 3.57, "asymmetry": 0.07}, "C6": {"Vzz_1e21_V_per_m2": -3.08, "asymmetry": 0.5}, "C7": {"Vzz_1e21_V_per_m2": -2.82, "asymmetry": 0.4}, "C8": {"Vzz_1e21_V_per_m2": 4.92, "asymmetry": 0.05}, "C9": {"Vzz_1e21_V_per_m2": -3.7, "asymmetry": 0.37}, "C10": {"Vzz_1e21_V_per_m2": -1.34, "asymmetry": 0.95}, "C11": {"Vzz_1e21_V_per_m2": 3.65, "asymmetry": 0.89}, "C12": {"Vzz_1e21_V_per_m2": 3.41, "asymmetry": 0.1}, "C13": {"Vzz_1e21_V_per_m2": 2.11, "asymmetry": 0.13}, "C14": {"Vzz_1e21_V_per_m2": 2.0, "asymmetry": 0.3}, "H1": {"Vzz_1e21_V_per_m2": 2.72, "asymmetry": 0.08, "isotope": "2H", "quadrupole_coupling_size_MHz": 0.188, "highest_NQR_line_MHz": 0.144}, "H2": {"Vzz_1e21_V_per_m2": 2.82, "asymmetry": 0.1, "isotope": "2H", "quadrupole_coupling_size_MHz": 0.195, "highest_NQR_line_MHz": 0.151}, "H3": {"Vzz_1e21_V_per_m2": 2.71, "asymmetry": 0.05, "isotope": "2H", "quadrupole_coupling_size_MHz": 0.187, "highest_NQR_line_MHz": 0.142}, "H4": {"Vzz_1e21_V_per_m2": 2.89, "asymmetry": 0.11, "isotope": "2H", "quadrupole_coupling_size_MHz": 0.199, "highest_NQR_line_MHz": 0.155}, "H5": {"Vzz_1e21_V_per_m2": 2.92, "asymmetry": 0.06, "isotope": "2H", "quadrupole_coupling_size_MHz": 0.202, "highest_NQR_line_MHz": 0.155}, "H6": {"Vzz_1e21_V_per_m2": 2.71, "asymmetry": 0.09, "isotope": "2H", "quadrupole_coupling_size_MHz": 0.187, "highest_NQR_line_MHz": 0.145}, "H7": {"Vzz_1e21_V_per_m2": 2.89, "asymmetry": 0.03, "isotope": "2H", "quadrupole_coupling_size_MHz": 0.2, "highest_NQR_line_MHz": 0.152}, "H8": {"Vzz_1e21_V_per_m2": 2.8, "asymmetry": 0.05, "isotope": "2H", "quadrupole_coupling_size_MHz": 0.194, "highest_NQR_line_MHz": 0.148}, "H9": {"Vzz_1e21_V_per_m2": 2.82, "asymmetry": 0.09, "isotope": "2H", "quadrupole_coupling_size_MHz": 0.195, "highest_NQR_line_MHz": 0.151}, "H10": {"Vzz_1e21_V_per_m2": 2.81, "asymmetry": 0.05, "isotope": "2H", "quadrupole_coupling_size_MHz": 0.194, "highest_NQR_line_MHz": 0.148}, "H11": {"Vzz_1e21_V_per_m2": 2.9, "asymmetry": 0.05, "isotope": "2H", "quadrupole_coupling_size_MHz": 0.2, "highest_NQR_line_MHz": 0.153}, "H12": {"Vzz_1e21_V_per_m2": 2.74, "asymmetry": 0.1, "isotope": "2H", "quadrupole_coupling_size_MHz": 0.189, "highest_NQR_line_MHz": 0.147}, "H13": {"Vzz_1e21_V_per_m2": 2.22, "asymmetry": 0.18, "isotope": "2H", "quadrupole_coupling_size_MHz": 0.154, "highest_NQR_line_MHz": 0.122}, "H14": {"Vzz_1e21_V_per_m2": 2.49, "asymmetry": 0.18, "isotope": "2H", "quadrupole_coupling_size_MHz": 0.172, "highest_NQR_line_MHz": 0.137}, "H15": {"Vzz_1e21_V_per_m2": 2.81, "asymmetry": 0.09, "isotope": "2H", "quadrupole_coupling_size_MHz": 0.194, "highest_NQR_line_MHz": 0.15}, "H16": {"Vzz_1e21_V_per_m2": 2.74, "asymmetry": 0.1, "isotope": "2H", "quadrupole_coupling_size_MHz": 0.189, "highest_NQR_line_MHz": 0.147}, "O1": {"Vzz_1e21_V_per_m2": 16.7, "asymmetry": 0.54, "isotope": "17O", "quadrupole_coupling_size_MHz": 10.3, "highest_NQR_line_MHz": 2.94}, "O2": {"Vzz_1e21_V_per_m2": 16.5, "asymmetry": 0.59, "isotope": "17O", "quadrupole_coupling_size_MHz": 10.2, "highest_NQR_line_MHz": 2.88}, "O3": {"Vzz_1e21_V_per_m2": 14.3, "asymmetry": 0.46, "isotope": "17O", "quadrupole_coupling_size_MHz": 8.87, "highest_NQR_line_MHz": 2.56}, "O4": {"Vzz_1e21_V_per_m2": -12.4, "asymmetry": 0.54, "isotope": "17O", "quadrupole_coupling_size_MHz": 7.7, "highest_NQR_line_MHz": 2.2}, "O5": {"Vzz_1e21_V_per_m2": 12.6, "asymmetry": 0.2, "isotope": "17O", "quadrupole_coupling_size_MHz": 7.78, "highest_NQR_line_MHz": 2.32}, "N1": {"Vzz_1e21_V_per_m2": -7.85, "asymmetry": 0.32, "Vzz_axis": "at 58° to its shortest bond (to C)", "isotope": "14N", "quadrupole_coupling_size_MHz": 3.88, "highest_NQR_line_MHz": 3.22}, "N2": {"Vzz_1e21_V_per_m2": -5.9, "asymmetry": 0.7, "Vzz_axis": "at 57° to its shortest bond (to C)", "isotope": "14N", "quadrupole_coupling_size_MHz": 2.92, "highest_NQR_line_MHz": 2.7}, "S": {"Vzz_1e21_V_per_m2": -21.7, "asymmetry": 0.87, "isotope": "33S", "quadrupole_coupling_size_MHz": 36.5, "highest_NQR_line_MHz": 20.4}}}, "structure": {"cell": {"a": 6.72, "b": 10.17, "c": 10.719, "alpha": 77.41, "beta": 86.84, "gamma": 89.22}, "sites": [["C", "2i", 0.0177, 0.3307, 0.3905], ["C", "2i", 0.1656, 0.289, 0.0106], ["C", "2i", 0.1854, 0.5717, 0.2556], ["C", "2i", 0.18, 0.9967, 0.7321], ["C", "2i", 0.2185, 0.1308, 0.6796], ["C", "2i", 0.284, 0.6827, 0.1791], ["C", "2i", 0.2858, 0.4501, 0.2651], ["C", "2i", 0.2883, 0.9118, 0.0745], ["C", "2i", 0.3319, 0.9003, 0.7332], ["C", "2i", 0.4072, 0.1719, 0.6241], ["C", "2i", 0.4434, 0.3147, 0.5688], ["C", "2i", 0.4429, 0.9249, 0.3767], ["C", "2i", 0.4542, 0.4451, 0.86], ["C", "2i", 0.4785, 0.0591, 0.3219], ["H", "2i", 0.0193, 0.3846, 0.468], ["H", "2i", 0.0173, 0.7749, 0.5711], ["H", "2i", 0.0185, 0.2902, 0.0587], ["H", "2i", 0.0386, 0.5811, 0.299], ["H", "2i", 0.0336, 0.9635, 0.7737], ["H", "2i", 0.0905, 0.6257, 0.6788], ["H", "2i", 0.1022, 0.2051, 0.6809], ["H", "2i", 0.1647, 0.2262, 0.9403], ["H", "2i", 0.1853, 0.9961, 0.068], ["H", "2i", 0.277, 0.2528, 0.0803], ["H", "2i", 0.2969, 0.8937, 0.42], ["H", "2i", 0.3147, 0.886, 0.9816], ["H", "2i", 0.37, 0.5581, 0.5312], ["H", "2i", 0.3979, 0.7069, 0.7821], ["H", "2i", 0.3626, 0.1341, 0.3224], ["H", "2i", 0.4289, 0.9356, 0.1105], ["O", "2i", 0.1914, 0.8018, 0.1631], ["O", "2i", 0.213, 0.3316, 0.329], ["O", "2i", 0.2878, 0.773, 0.7901], ["O", "2i", 0.3237, 0.4043, 0.5849], ["O", "2i", 0.3871, 0.659, 0.4993], ["N", "2i", 0.4627, 0.6763, 0.1215], ["N", "2i", 0.467, 0.4402, 0.209], ["S", "2i", 0.2175, 0.4609, 0.9316]], "relaxed_in": "r²SCAN+rVV10", "starting_structure": "a measured one from the Crystallography Open Database"}, "ground_state": {"method": "r²SCAN+rVV10", "program": "dft", "energy_above_hull_meV_per_atom": 204, "magnetic_order": "none"}, "notes_on_the_results": {"notes": ["By Löwdin's projections, N1's p orbital along the axis of Vzz holds 1.59 electrons, and the two across it 1.20 each on average; N2's p orbital along the axis of Vzz holds 1.53 electrons, and the two across it 1.22 each on average. These counts move charge from anions to cations, so they compare only between sites with like neighbours, and to about 0.03 electron. In our tests such counts followed large changes of a gradient, but not always those of about 10%.", "Where the asymmetry is near 1, Vzz's sign and axis say little."]}, "run_times": {"this_property": ["r²SCAN+rVV10 single point with electric field gradients (76 atoms, 54 k-points): 56 s on 16 vCPUs (Intel Xeon).", "r²SCAN+rVV10 single point (76 atoms, 54 k-points): 64 s on 16 vCPUs (Intel Xeon).", "Together these used 32 vCPU-minutes."]}}